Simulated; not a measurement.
{"formula": "LaPtAl", "space_group": "Pbcm", "property": "plasma frequency and Fermi velocity", "method": {"name": "r²SCAN", "program": "The DFT code and BoltzTraP2 26.3.1", "known_error": "In our tests on 28 metals, its plasma frequencies missed the measured ones by 13% in the median and were mostly too high, most of all in the magnets Fe and FeSn, at 1.7 and 2.6 times the measured."}, "notes": ["BoltzTraP2 interpolated the bands from 888 irreducible k-points. The sums over the Fermi surface are at 300 K, without spin–orbit coupling. The plasma frequency is Drude's, unscreened. All electrons are taken to have one mean free path λ, which isn't calculated. Correlations that make electrons heavier are left out."], "caution": "The crystal's structure or ground state is in some doubt; see the notes after the results.", "structure": {"cell": {"a": 6.045, "b": 7.791, "c": 5.648}, "sites": [["La", "4d", 0.1414, 0.0931, 0.25], ["Pt", "4d", 0.3523, 0.4685, 0.25], ["Al", "4c", 0.5922, 0.25, 0]], "relaxed_in": "r²SCAN", "starting_structure": "a calculated one from the Alexandria database"}, "values": {"plasma_frequency_eV": 2.85, "rms_fermi_velocity_1e5_m_per_s": 3.33, "resistivity_times_mean_free_path_1e-16_ohm_m2": 21.8, "lowest_plasma_frequency_eV": 1.93, "highest_plasma_frequency_eV": 3.32, "resistivity_times_mean_free_path_along_best_axis_1e-16_ohm_m2": 16.0, "resistivity_times_mean_free_path_along_worst_axis_1e-16_ohm_m2": 44.4}, "ground_state": {"method": "r²SCAN", "program": "dft", "energy_above_hull_meV_per_atom": 54, "magnetic_order": "none"}, "notes_on_the_results": {"notes": ["The plasma frequency is 3.32 eV along c, 3.11 along b and 1.93 along a, with a root mean square of 2.85. On their own k-mesh, these sums have 0.62 states per eV and atom at the Fermi level.", "The resistivity times λ is 16.0 × 10⁻¹⁶ Ω m² along c, 19.1 along b and 44.4 along a, with a harmonic mean of 21.8.", "The remaining notes are on the crystal's structure and ground state.", "The crystal lies 54 meV per atom above another structure of this formula, one from the Materials Project in space group Pnma."]}, "run_times": {"this_property": ["r²SCAN single point with band energies, 7 runs (12 atoms, 180 k-points): from 9 s (bands at 140 k-points) to 40 s (bands at 888 k-points) on 16 vCPUs (Intel Xeon), summing to 2.9 min.", "BoltzTraP2, band interpolation and Boltzmann transport, 4 runs (12 atoms, 8 bands): from 3 s (60 irreducible k-points) to 6 s (888 irreducible k-points) on 4 vCPUs (AMD EPYC), summing to 16 s.", "Together these used 47 vCPU-minutes."]}}